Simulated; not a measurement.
{"formula": "Nb4RhC2", "space_group": "Cmcm", "property": "relaxed structure and formation energy", "method": {"name": "r²SCAN", "program": "dft", "known_error": "On alloys and other crystals with few anions or none in our tests, it missed measured formation enthalpies by 0.05 eV per atom and volumes by 1.5% on average. Its competing phases and elements may have used any of our builds. Put on one zero, their energies agreed within 0.13 meV per atom in nine of ten, but about one magnetic run in fifty ended in another state."}, "notes": ["A learned potential took the relaxation's first steps, and DFT finished it. No distortion of lower symmetry was looked for, except any that an order of spins or orbitals brings, so the crystal may be unstable against one.", "The hull is built from a list of measured and predicted phases of these elements, in the same method. Most of those were relaxed by a learned potential and then loosely by DFT, which in a few left the potential's cell as it was.", "In our tests the cohesive energies of 22 transition metals missed by 0.4 eV per atom on average, and a compound carries its elements' errors in proportion.", "The states at the Fermi level are averaged over about 0.1 eV.", "A label such as Nb1 counts that element's sites, in the structure's order.", "The formation energy is relative to bcc Nb, fcc Rh and graphite.", "Our list of phases has no other structure of this formula, so none was compared."], "values": {"formation_energy_eV_per_atom": -0.56, "energy_above_hull_meV_per_atom": 43, "cohesive_energy_eV_per_atom": 7.19, "band_gap_eV": 0.0, "states_at_fermi_level_per_eV_per_atom": 0.5, "unenhanced_sommerfeld_coefficient_mJ_per_K2_per_mol_of_atoms": 1.17, "density_g_per_cm3": 8.47, "volume_Å3_per_atom": 13.96, "magnetic_order": "none", "dimensions_of_bonding": 3, "is_polar": false, "nearest_neighbours_Å": {"Nb–C": 2.18, "Nb–Rh": 2.57}, "neighbours": {"Nb1": "4 C at 2.27 Å, 2 Rh at 3.07 Å and 12 Nb at 3.08 to 3.38 Å", "Nb2": "2 C at 2.22 Å (150° apart), 3 Rh (2 at 2.57 and 1 at 3.35 Å) and 10 Nb (4 at 3.02, 2 at 3.20 and 4 at 3.38 Å)", "Nb3": "3 C (2 at 2.18 and 1 at 2.19 Å), 2 Rh at 2.68 Å and 10 Nb at 2.91 to 3.28 Å", "Rh": "9 Nb (6 at 2.57 to 2.68 and 3 at 3.07 to 3.35 Å) and 2 Rh at 3.20 Å", "C": "6 Nb at 2.18 to 2.27 Å [CNb₆ octahedron, angles 83 to 98°]"}, "lowest_mixture_of_other_formulas": [{"formula": "Nb2C", "space_group": "Pnma", "share_of_atoms": 0.679, "formation_energy_eV_per_atom": -0.591, "structure_is_from": "the Materials Project"}, {"formula": "NbRh3", "space_group": "P6_3/mmc", "share_of_atoms": 0.191, "formation_energy_eV_per_atom": -0.582, "structure_is_from": "the Materials Project"}, {"formula": "Nb6C5", "space_group": "C2/m", "share_of_atoms": 0.131, "formation_energy_eV_per_atom": -0.699, "structure_is_from": "the Materials Project"}], "energy_above_that_mixture_meV_per_atom": 43}, "structure": {"cell": {"a": 3.202, "b": 10.725, "c": 11.379}, "sites": [["Nb", "4a", 0, 0, 0], ["Nb", "4c", 0, 0.4192, 0.25], ["Nb", "8f", 0, 0.2641, 0.6058], ["Rh", "4c", 0, 0.1069, 0.25], ["C", "8f", 0, 0.3657, 0.0617]], "relaxed_in": "r²SCAN", "before_relaxation": {"source": "a calculated one from the Alexandria database", "space_group": "Cmcm", "cell": {"a": 3.223, "b": 10.801, "c": 11.449}, "sites": [["Nb", "4a", 0, 0, 0], ["Nb", "4c", 0, 0.4183, 0.25], ["Nb", "8f", 0, 0.2639, 0.6055], ["Rh", "4c", 0, 0.107, 0.25], ["C", "8f", 0, 0.3658, 0.0616]]}}, "notes_on_the_results": {"notes": ["Through its 4 C, Nb1 shares edges with 4 Nb, and corners with 12 Nb (Nb–C–Nb 93 to 175°). Through its 2 C, Nb2 shares corners with 10 Nb (Nb–C–Nb 87 to 165°). Through its 3 C, Nb3 shares edges with 3 Nb, and corners with 9 Nb (Nb–C–Nb 87 to 175°). That count leaves out Rh.", "No lower state came from starting with parallel or opposed spins."]}, "run_times": {"relaxation_and_ground_state": ["The learned potential PET-MAD, first guess at the structure, which DFT may not use (14 atoms): 16 s on 4 vCPUs (AMD EPYC).", "r²SCAN single point, 3 runs (14 atoms): from 15 s (192 k-points, light settings) to 28 s (48 k-points, spin-polarised) on 4 vCPUs (Intel Xeon), summing to 60 s.", "r²SCAN single point, 9 runs: from 7 s (14 atoms, 225 k-points, spin-polarised, light settings) to 25 s (28 atoms, 96 k-points, spin-polarised, light settings) on 16 vCPUs, summing to 1.9 min.", "r²SCAN relaxation (14 atoms, 192 k-points, 6 steps): 8 s on 16 vCPUs (AMD EPYC).", "r²SCAN single point with band energies (14 atoms, 240 k-points, bands at 223 k-points): 10 s on 16 vCPUs (AMD EPYC).", "Together these used 41 vCPU-minutes."]}}